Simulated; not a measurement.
{"formula": "C2H16N4O18P2U2", "space_group": "P-1", "property": "spin–orbit splittings at the band edges", "method": {"name": "r²SCAN with spin–orbit coupling", "program": "dft", "known_error": "In our tests on 11 semiconductors with no atom heavier than tellurium, r²SCAN's split-off energies were typically 5% under the measured ones (in Carrier and Wei, arXiv:cond-mat/0403409), while its gaps are usually too narrow, and its spin splittings have had only one test against measurement (Sakano et al., arXiv:1205.3005)."}, "notes": ["The bands, and so the gap, were made self-consistent with spin–orbit coupling, with no atom moved.", "The crystal has an inversion, which with time reversal keeps every level twofold, so no band's spins are split.", "Coordinates of k are in the reciprocal axes of the conventional cell.", "The remaining notes are on the crystal's structure and ground state.", "Where empty 5f levels set the gap, that in r²SCAN+rVV10 can be far narrower than a hybrid functional's, and we haven't tested it against measurement.", "With spin–orbit coupling a gap in r²SCAN+rVV10 is usually too narrow, so it needn't be nearer the real one than the gap without."], "values": {"r²SCAN_gap_without_the_coupling_eV": 2.89, "r²SCAN_gap_with_the_coupling_eV": 2.6, "valence_top_at": "near k = (0.18, −0.15, 0.26)", "conduction_bottom_at": "near k = (−0.58, 0.33, 0.25)", "valence_spin_splitting_meV": 0, "valence_spin_splitting_coefficient_α_eV_Å": 0, "conduction_spin_splitting_meV": 0, "conduction_spin_splitting_coefficient_α_eV_Å": 0}, "structure": {"cell": {"a": 7.045, "b": 7.419, "c": 9.504, "alpha": 108.5, "beta": 99.3, "gamma": 102.04}, "sites": [["N", "2i", 0.0135, 0.2882, 0.1984], ["N", "2i", 0.3687, 0.2294, 0.9435], ["H", "2i", 0.2831, 0.2146, 1.0184], ["H", "2i", 0.2792, 0.2238, 0.8442], ["H", "2i", 0.3438, 0.4106, 0.5367], ["H", "2i", 0.3378, 0.6069, 0.0303], ["H", "2i", 0.4114, 0.0889, 0.2516], ["H", "2i", 0.3715, 0.8116, 0.7403], ["H", "2i", 0.4249, 0.1072, 0.9123], ["H", "2i", 0.4267, 0.556, 0.8629], ["U", "2i", 0.1491, 0.7256, 0.3252], ["C", "2i", 0.4664, 0.5838, 0.9847], ["P", "2i", 0.3227, 0.2347, 0.5663], ["O", "2i", 0.0421, 0.8902, 0.851], ["O", "2i", 0.0928, 0.7213, 0.134], ["O", "2i", 0.1021, 0.6045, 0.7618], ["O", "2i", 0.158, 0.2204, 0.6532], ["O", "2i", 0.1944, 0.3843, 0.2154], ["O", "2i", 0.1995, 0.7244, 0.5151], ["O", "2i", 0.2674, 0.0668, 0.4109], ["O", "2i", 0.481, 0.7509, 0.33], ["O", "2i", 0.5026, 0.1064, 0.1875]], "relaxed_in": "r²SCAN+rVV10", "starting_structure": "a measured one from the Crystallography Open Database"}, "ground_state": {"method": "r²SCAN+rVV10", "program": "dft", "energy_above_hull_meV_per_atom": 290, "magnetic_order": "none"}, "notes_on_the_results": {"notes": ["Without the coupling, neither edge is a threefold level that lies clear of the other bands, so no split-off energy is given.", "The remaining notes are on the crystal's structure and ground state.", "Its volume ends 5% smaller than in the measured structure from which it began. The calculation leaves out thermal and zero-point expansion."]}, "run_times": {"this_property": ["r²SCAN single point, 2 runs (44 atoms): 35 s (36 k-points) and 73 s (96 k-points) on 16 vCPUs (AMD EPYC).", "r²SCAN single point with band energies, 3 runs (44 atoms, 36 k-points): from 20 s (bands at 15 k-points) to 44 s (bands at 92 k-points) on 16 vCPUs, summing to 89 s.", "r²SCAN+SOC single point with band energies (44 atoms, 36 k-points, with a search for the band edges): 35 min on 16 vCPUs (AMD EPYC).", "Together these used 10 vCPU-hours."]}}